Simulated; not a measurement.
{"formula": "Ba2LaMoO6", "space_group": "C2/m", "property": "magnetic ordering temperature, exchange couplings and magnons", "method": {"name": "r²SCAN+U (U = 2.7 eV on Mo) fit to collinear orders' energies, with a classical Monte Carlo", "program": "The DFT code and UppASD 6.0.2", "known_error": "On oxides and fluorides with a U it was mostly too low, and came within a quarter of the measured ordering temperature for 7 of 9 in our first test but only 1 of 11 in a second, where it gave 0.1 to 2 times the measured one, and it was far too high for a ferromagnetic iodide."}, "notes": ["The couplings are from the energies of collinear orders, with the relaxed crystal held. 18 runs were made, in cells of up to 40 atoms. The k-meshes have 16 to 36 points.", "The magnons are from linear spin-wave theory without anisotropy.", "The Curie–Weiss temperature is much rougher than an ordering temperature, and can have the wrong sign where couplings compete.", "A coupling's neighbours are the number of such pairs that an atom of its first site has, on average.", "With the same couplings, quantum spins S would have mean-field and Curie–Weiss temperatures (S + 1)/S times as large as these classical ones.", "With a U the couplings and magnons may still be too strong. Classical spins order too low, which can hide that in the temperature.", "The remaining notes are on the crystal's structure and ground state.", "The gap in r²SCAN+U may be too narrow, but a U on Mo or W can also open a gap in a crystal that is really a metal.", "r²SCAN+U can choose the wrong magnetic order, or give one to a crystal that really has none.", "A U can give moments to a compound with one d electron that really has none, as it does the metal SrVO₃, and VO₂, whose ions really pair."], "caution": "Some of these results are doubtful; see the notes after them.", "values": {"neel_temperature_K": 20, "mean_field_temperature_K": 42, "curie_weiss_temperature_K": -43, "model_keeps_the_order": true, "magnon_bandwidth_meV": 22, "fastest_magnon_speed_km_per_s": 16, "slowest_magnon_speed_km_per_s": 1.7, "mean_spins_with_what_they_induce_μB": {"Mo": 1.0}, "chief_couplings": [{"pair": "Mo–Mo", "distance_Å": 6.05, "neighbours": 4, "spins": "half opposed", "J_meV": 0.02}, {"pair": "Mo–Mo", "distance_Å": 6.1, "neighbours": 2, "spins": "opposed", "J_meV": -3.37}, {"pair": "Mo–Mo", "distance_Å": 6.1, "neighbours": 4, "spins": "half opposed", "J_meV": 0.05}, {"pair": "Mo–Mo", "distance_Å": 6.17, "neighbours": 2, "spins": "opposed", "J_meV": -2.18}, {"pair": "Mo–Mo", "distance_Å": 8.49, "neighbours": 2, "spins": "parallel", "J_meV": 0.02}, {"pair": "Mo–Mo", "distance_Å": 8.68, "neighbours": 4, "spins": "parallel", "J_meV": -0.08}]}, "structure": {"cell": {"a": 10.439, "b": 6.105, "c": 6.167, "beta": 125.55}, "sites": [["Ba", "4i", 0.2472, 0, 0.7378], ["La", "2a", 0, 0, 0], ["Mo", "2d", 0, 0.5, 0.5], ["O", "4i", 0.2807, 0, 0.213], ["O", "8j", 0.0383, 0.2667, 0.3104]], "relaxed_in": "r²SCAN+U (U = 2.7 eV on Mo)", "starting_structure": "a guess, made by putting other elements into another crystal's structure, and relaxing or resizing it with learned potentials"}, "ground_state": {"method": "r²SCAN+U", "program": "dft", "energy_above_hull_meV_per_atom": 16, "magnetic_order": "antiferromagnetic"}, "notes_on_the_results": {"notes": ["They are fitted to E = −Σ J e·e over pairs of unit vectors, so a positive J favours parallel spins. There are 6 couplings, out to 8.7 Å, which take in those of longer bonds. The fit misses the energies by 0.01 meV per spin, where those energies span 11 meV per spin.", "All of one atom's couplings add up to: Mo +10.8 meV. In such a sum each counts as positive where it favours this order. In the model, parallel spins lie 11 meV per spin above this order, with the structure held.", "In the model this order is stable against every small turn, so no spiral, canting or other order lies lower.", "In one direction its order has next to no stiffness, since its layers or chains are hardly coupled or since couplings cancel, and a lone layer or chain of such spins never quite orders. So the Monte Carlo's figure is only an estimate: the temperature at which the order spreads across the finite sample that was simulated, or across one of its layers. Whether and where the real crystal orders would depend on its anisotropy and on quantum fluctuations, which are left out.", "The remaining notes are on the crystal's structure and ground state.", "The crystal's relaxation began in space group P-1 with 10 atoms in the primitive cell, and ended within 0.03 Å of the higher symmetry of space group C2/m."]}, "run_times": {"this_property": ["r²SCAN+U single point, 18 runs (spin-polarised): from 9 s (20 atoms, 32 k-points) to 47 s (40 atoms, 3×3×3 k-mesh) on 16 vCPUs, summing to 7.4 min.", "UppASD, classical Heisenberg Monte Carlo temperature scan with the model's ground state and spin waves (2 spins and 18 couplings per cell, supercells of some thousands of spins): 27 s on 16 vCPUs (AMD EPYC).", "Together these used 2.1 vCPU-hours."]}}